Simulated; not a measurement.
{"formula": "Pd2Cu2Ag7", "space_group": "C2/m", "property": "optical response and colour of a metal", "method": {"name": "r²SCAN", "program": "dft", "known_error": "In our tests on 21 metals, its reflectance near 633 nm missed the measured one by 4 percentage points in the median, but by 19 to 28 in copper, TiN and AuAl₂, and in an earlier test by 38 in VN."}, "notes": ["The spectrum is that of independent particles, without local fields or spin–orbit coupling. The free electrons' damping isn't calculated, but taken as 0.1 eV. The transitions between bands are smeared by 0.1 eV, and their lifetimes, which would smooth peaks and dips, are left out.", "A reflectance is a flat surface's at normal incidence, and the colour is that of its mirror reflection in daylight. They and ε are means over polarisations. The film is free-standing and has that mean ε, and the sunlight is AM1.5G. The sphere is far smaller than the wavelength, and a value for a range is a mean over photon energy.", "r²SCAN puts the filled d bands of Ag too high, so any transitions from them begin too low, in a true metal by some tenths of an eV.", "The lowest plasmon is taken as the first energy at which ε₁ rises through zero with an ε₂ under 2, or under 5 if that zero is sharp."], "structure": {"cell": {"a": 7.15, "b": 7.625, "c": 6.759, "beta": 103.3}, "sites": [["Pd", "4i", 0.4051, 0, 0.6568], ["Cu", "4g", 0, 0.3295, 0], ["Ag", "2c", 0, 0, 0.5], ["Ag", "4i", 0.1564, 0, 0.9193], ["Ag", "8j", 0.2367, 0.3114, 0.7037]], "relaxed_in": "r²SCAN", "starting_structure": "a calculated one from the Alexandria database"}, "values": {"unscreened_plasma_energy_of_free_electrons_eV": 6.3, "least_unscreened_plasma_energy_over_polarisations_eV": 5.96, "polarisation_of_plasmon_and_onset": "none, as they are those of the mean ε", "lowest_plasmon_eV": null, "interband_onset_eV": null, "reflectance_percent": {"450 nm": 54, "550 nm": 59, "633 nm": 63, "650 nm": 64}, "permittivity_at_633_nm": {"ε1": -8.2, "ε2": 11}, "interband_ε2": {"0.5 eV": 72, "0.75 eV": 38, "1 eV": 17, "1.25 eV": 12, "1.5 eV": 11, "2 eV": 11, "3 eV": 8.2, "5 eV": 3.8}, "plasmonic_quality_−ε1/ε2_at_633_nm": 0.74, "colour_CIELAB": {"L*": 81, "a*": 1, "b*": 5, "C*": 5}, "sunlight_absorbed_by_an_opaque_piece_percent": 29, "daylight_through_a_10_nm_film_percent": 36, "width_of_hyperbolic_range_eV": 0.0, "absorption_of_a_small_sphere_in_water_um2_per_um3": {"400 to 700 nm": 26, "700 to 1350 nm": 4.6}, "mean_interband_ε2_from_800_to_2500_nm": 26}, "ground_state": {"method": "r²SCAN", "program": "dft", "energy_above_hull_meV_per_atom": 103, "magnetic_order": "none"}, "notes_on_the_results": {"notes": ["The free electrons' plasma energy is 6.30 eV (6.6 at 6° from c, 6.3 along b and 6.0 nearly perpendicular to the bc plane). The mean ε₁ first rises through zero at 6.90 eV, but with an ε₂ of 2.2 that is too damped to count as a plasmon. With such a loss a zero counts only if its width is under a fifth of its energy, and this one's width is 6.22 eV. The mean ε has no plasmon up to 24 eV.", "The mean ε₂ of the transitions between bands is already over 1 at 0.3 eV, the lowest energy that is looked at, so no onset is given.", "At 633 nm, depending on the polarisation, the reflectance runs from 62 to 65%, a contrast of 3 points.", "The absorption of a small sphere of it in water has no strong, clear peak between 0.5 and 5 eV, but rises to 103 μm² per μm³ by 5 eV. The sphere's plasmon needs ε₁ near −3.5 and a small ε₂.", "From 6.78 eV to 7.15 eV, ε₁ is negative for one polarisation and positive for another. But to count as hyperbolic it has to be larger in size than ε₂ in both, and no such range is 0.05 eV wide. Within that stretch it comes nearest at 6.92 eV, where ε is −0.18 + 2.5i nearly perpendicular to the bc plane and 0.15 + 2.1i along b."]}, "run_times": {"this_property": ["r²SCAN single point with independent-particle optics (11 atoms, 360 k-points, 180-point k-mesh for the optics, 170 bands, k·p interpolation between the k-points): 2.0 min on 16 vCPUs (Intel Xeon)."]}}